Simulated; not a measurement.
{"formula": "NaSbS2", "space_group": "C2/c", "property": "the band gap as a Kohn–Sham gap plus an explicit derivative discontinuity", "method": {"name": "the GLLB-SC potential, starting from the crystal as relaxed in r²SCAN", "program": "GPAW 26.7.0", "run_in": "GLLB-SC", "in_general": "Kuisma and colleagues' potential (2010) models exact exchange, and jumps when an electron is added. It runs self-consistently on the ground state's structure, in any antiferromagnetic order, without spin–orbit coupling. Against measured gaps (Tran and Blaha's list, 2017), at measured cells, ours err by 0.35 eV without bias for 29 common s–p semiconductors. They average 0.8 eV too high for 19 wide-gap insulators, and 0.9 too low for four copper(I) compounds. GPAW gives the levels and the discontinuity, and our own scripts find the band edges. Any check in JDFTx uses pseudopotentials from an atomic solver of our own, since it can't read GPAW's files.", "caveats": ["It was published in P-1, but has C2/c within 0.1 Å."]}, "structure": {"cell": {"a": 8.285, "b": 8.328, "c": 6.863, "beta": 124.58}, "sites": [["Na", "4e", 0, 0.1343, 0.25], ["Sb", "4e", 0, 0.6015, 0.25], ["S", "8f", 0.2213, 0.4114, 0.2407]], "relaxed_in": "r²SCAN", "starting_structure": "a measured one from the Crystallography Open Database"}, "values": {"band_gap_in_GLLB-SC_in_eV": 1.71, "excess_of_the_least_direct_gap_over_the_band_gap_in_GLLB-SC_in_eV": 0.05}, "notes_on_the_results": {"notes": ["Band gap in GLLB-SC, by GPAW, on the structure that r²SCAN gave: 1.71 eV, indirect, from the zone-boundary point k = (0, 1, 0) to a point near k = (0.95, 0, −0.54). The least direct gap is 1.76 eV, at the zone-boundary point k = (0, 1, 0). Here k is in the reciprocal axes of the conventional cell.", "The Kohn–Sham levels lie 1.19 eV apart, and the derivative discontinuity raises the empty ones by 0.51 eV.", "Band gap in r²SCAN itself, by our DFT code in the ground state: 1.20 eV, indirect, from the zone-boundary point k = (0, 1, 0) to a point near k = (0.95, 0, −0.56)."]}, "run_times": {"this_calculation": ["GPAW, GLLB-SC ground state and band-edge search (8 atoms, 4×4×4 k-mesh): 3.5 min on 16 vCPUs (AMD EPYC)."]}}